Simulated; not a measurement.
{"title": "HCl breaking the last Ge–Ge back bond of (*Ge)GeF₃, on Ge(111), with one H on each top Ge atom", "sort": "cleavage of the last back bond", "process": "chemical etching, by neutral molecules or atoms in a vacuum, with no ions, light or solvent", "equation": "(*Ge)GeF₃ + HCl(g) → *GeH + GeClF₃(g)", "notation": "A star marks an atom that is bound to the rest of the solid, a dot a dangling bond, and (g) one molecule or atom in the gas.", "surface": "Ge(111), with one H on each top Ge atom. In place of one H, a further Ge atom with F, F and F was bound to the surface.", "molecules": ["HCl, hydrogen chloride"], "series": [{"series": "A molecule breaks one of a surface atom's bonds (the proton's relay: none; the surface: Ge(111), with one H on each top Ge atom; the site: 1; the bond: to *Ge (a back bond); the atom's end groups: F₃; the atom's bonds to the solid: 1; the added atom: Ge)", "what_changes": "the etchant", "here": "HCl"}, {"series": "A molecule breaks one of a surface atom's bonds (the etchant: HCl; the proton's relay: none; the surface: Ge(111), with one H on each top Ge atom; the site: 1; the bond: to *Ge (a back bond); the atom's bonds to the solid: 1; the added atom: Ge)", "what_changes": "the atom's end groups", "here": "F₃"}], "method": {"slab": "The slab was cut from the bulk crystal, with 3 bilayers and an H-capped back. The lowest bilayer and its H are held. For this record DFT relaxed all but the 27 held atoms of the slab's 75 (Ge₅₅H₁₇F₃), in a periodic cell of 12.00 by 12.00 Å at 120° (1.25 nm²) that is 27.5 Å high. The cell's sides and the held atoms' places were set beforehand, with our DFT code, another plane-wave PAW code.", "dft": "Plane-wave PAW DFT in VASP 6.6.1, with a cutoff of 500 eV, a 2×2 mesh of k-points shifted from Γ by 0.5 and 0.5 of a step, Gaussian smearing of 0.01 eV and a dipole correction. Each gas is one molecule in a box, at the same cutoff. The PAW datasets are VASP's Cl_h, F_GW_new, Ge_GW, Ge_d and H_GW, whose projectors are applied in real space on slabs. Of an element's two, the one with the d shell as valence is for its atoms in the bonds that the search named, those that leave, those bound to N, O or F before the step, and a gas's. Structures were converged on r²SCAN+rVV10's own forces, to 0.045 eV/Å unless a doubt says otherwise, by our optimiser, in which a learned potential only chooses the next point. Each energy is then a single point from a fresh start, with its total moment held at a whole number. Where a closed shell on a slab had orbitals that polarise easily, or a narrow gap, a start with opposed moments was tried too, and a triplet if that won, if the gap was narrow or, in r²SCAN+rVV10, if one atom had filled and empty levels close together. A molecule with a small gap was tried at other total moments. Other methods began from r²SCAN+rVV10's moments, and on a slab kept an open shell's total. The lowest state is given, and that search can miss a lower one. The values in HSE06-D3(BJ), rev-vdW-DF2 and RPBE are such single points on r²SCAN+rVV10's structures, and not those methods' own minima or saddles. RPBE has no dispersion term, so can put a state that dispersion binds, as it does a large adsorbed molecule, far too high. Short launches in RPBE start each run, seed its spins, and print the charges of r²SCAN+rVV10's orbitals, which they then hold still. Their energies and forces, of which VASP can warn, aren't used. HSE06's exact exchange is on VASP's coarser grid (PRECFOCK = Fast), which by an estimate puts about 1% of such cases off by 0.02 to 0.05 eV, or over 10% of a small value.", "search": "Paths were searched with the potential PET-MAD (PET-MAD-S 1.6, learned from r²SCAN without spin), with D3(BJ) added. From 1 choice of reacting atoms it relaxed 97 poses with the bonds half made, tried to climb from 3 of them to saddles, and drove the bonds from 10 other starts, and found 7 paths, repeats included. 4 of the lowest paths were then tried in DFT. The record gives one that runs downhill from the gas if there is one, and otherwise the lowest, preferring those without side reactions. Each saddle has a negative curvature in DFT, and was followed down on both sides. A lower path, or another reaction altogether, may exist. Any barrier between the gas and the path's start wasn't searched for in DFT. Beside those counts, a second search from 23 new starts, with another learned potential, offered DFT two further paths. The path that is given came from it. The lowest product was also sought by a second search, from new starts.", "clusters": "A value “on a cluster” is the slab's in HSE06-D3(BJ), plus the named method's less HSE06-D3(BJ)'s on H10ClF3Ge5, which is cut from each structure around the reacting atoms, with H on its 9 cut bonds. A gas is its own cluster. Those runs are PySCF's, all-electron and scalar-relativistic (X2C), with density fitting and no counterpoise correction. The functionals are in x2c-TZVPPall with added diffuse functions, and the VV10 and rVV10 terms are evaluated on densities that were converged without them. Whatever the cluster leaves out, such as most of a molecule's binding by dispersion, stays the hybrid's. As a test of the cut, the change from r²SCAN+rVV10 to HSE06-D3(BJ) in the barrier differs by 0.03 eV between cluster and slab, or 2% of that value. In six steps of deposition, ωB97M-V's values on a cluster lay a mean 0.07 eV (6%) from its values on the whole slab in our DFT code, mostly binding more, and 0.19 eV (25%) for one adsorption.", "zero_point_terms": "They are harmonic, from the vibrations of 10 atoms at and around the reacting bonds, with all the others held. DFT's are from central differences of 0.03 Å, which soften the turning of an X–H, so that a free H₂'s or HF's reads up to about 200i cm⁻¹. "}, "known_errors": ["Where 17 saddles from the same search were set against experiments, mostly for small molecules on silicon and metals, r²SCAN+rVV10's energy from the gas was off by 0.38 eV on average (70% of their mean size), and too low in 16. Against seven measured activation energies of eliminations from silanes, halodisilanes and germanes in the gas, r²SCAN+rVV10 with zero-point terms was off by 0.18 eV on average (8%), and missed our mark on the changes between like reactions (0.28 eV off, or about 100% of their mean size). On those molecules ωB97M-V (7%) and CCSD(T) (5%) met our marks. The highest step of one atom's removal didn't predict the measured activation energies of eight whole etches of Si and SiO₂, and missed our mark. Three of those, all by halogens or their atoms, had a stage for which no path to a stable product was found, and the other five were off by 0.8 eV on average (about 80%). These checks, and any counts of repeated searches, are from calculations in our DFT code, another code. The quickest 26 of 28 steps that were searched afresh in both codes had the same sort of outcome, though in one a search found only a part of the path. Their r²SCAN+rVV10 barriers and other energies differed by a mean 0.018 eV (under 2%), and by at most 0.05 eV but for two reaction energies (0.13 and 0.28 eV), whose searches probably found different products. The other 2 weren't compared.", "In a random 44 steps with a whole barrier, a harder search from another seed moved that by a mean 0.04 eV (3%), and lowered no highest saddle by over 0.05 eV, but in two it found only a barrier 0.3 or 0.5 eV (5 or 48%) higher. Of eight with a partial or stray path, it lowered one by 1.05 eV (75% of those barriers' mean). Of 11 with no barrier, it gave a saddle in one. ", "Energies are electronic ones, extrapolated to no smearing, with no zero-point, thermal or entropy terms and no spin–orbit coupling. They hold for this slab and coverage, and the slab's size wasn't varied for this case."], "doubts": ["Some of these results are doubtful; see the notes after them."], "reacting_bonds": {"mechanism_searched": "The reacting Ge atom gains Cl, and the Ge atom from which it parts gains H.", "site_and_mechanism": "directly", "bonds_to_form": ["Ge72–Cl76", "Ge46–H77"], "bonds_to_break": ["Cl76–H77", "Ge72–Ge46"]}, "outcome": "One saddle was found on the path.", "values": [{"quantity": "barrier", "definition": "The energy of the saddle less that of the path's start.", "eV": {"r²SCAN+rVV10": 1.82, "HSE06-D3(BJ)": 2.03, "rev-vdW-DF2": 1.82, "RPBE": 2.1, "ωB97M-V on a cluster": 2.24}, "agreement": "The slab's 3 methods with dispersion span 0.21 eV, or 12% of r²SCAN+rVV10's value.", "zero_point_term_to_add_eV": {"r²SCAN+rVV10": -0.08}}, {"quantity": "saddle's energy from the gas", "definition": "The energy of the saddle less that of the reactants apart. It's negative where the saddle lies below the gas's level.", "eV": {"r²SCAN+rVV10": 1.54, "HSE06-D3(BJ)": 1.74, "rev-vdW-DF2": 1.55, "RPBE": 2.1, "ωB97M-V on a cluster": 1.97}, "agreement": "The slab's 3 methods with dispersion agree on the sign, and span 0.20 eV, or 13% of r²SCAN+rVV10's value. RPBE, without dispersion, has the same sign as r²SCAN+rVV10.", "zero_point_term_to_add_eV": {"r²SCAN+rVV10": -0.04}}, {"quantity": "reverse barrier", "definition": "The energy of the saddle less that of the path's end.", "eV": {"r²SCAN+rVV10": 1.43, "HSE06-D3(BJ)": 1.52, "rev-vdW-DF2": 1.29, "RPBE": 1.7, "ωB97M-V on a cluster": 1.81}, "agreement": "The slab's 3 methods with dispersion span 0.23 eV, or 16% of r²SCAN+rVV10's value.", "zero_point_term_to_add_eV": {"r²SCAN+rVV10": -0.1}}, {"quantity": "adsorption energy", "definition": "The energy of the path's start less that of the reactants apart. It's negative where the gas binds, before it reacts. Only places near the reacting sites were searched.", "eV": {"r²SCAN+rVV10": -0.28, "HSE06-D3(BJ)": -0.3, "rev-vdW-DF2": -0.27, "RPBE": -0.01, "ωB97M-V on a cluster": -0.27}, "agreement": "The slab's 3 methods with dispersion agree on the sign, and span 0.03 eV, or 11% of r²SCAN+rVV10's value.", "zero_point_term_to_add_eV": {"r²SCAN+rVV10": 0.04}}, {"quantity": "reaction energy", "definition": "The energy of the products apart less that of the reactants apart. It's negative where the step releases energy. The surface after was relaxed from this path's end, and may not be in its lowest form.", "eV": {"r²SCAN+rVV10": 0.36, "HSE06-D3(BJ)": 0.48, "rev-vdW-DF2": 0.47, "RPBE": 0.18, "ωB97M-V on a cluster": 0.41}, "agreement": "The slab's 3 methods with dispersion agree on the sign, and span 0.12 eV, or 33% of r²SCAN+rVV10's value. RPBE, without dispersion, has the same sign as r²SCAN+rVV10.", "zero_point_term_to_add_eV": {"r²SCAN+rVV10": 0.05}}, {"quantity": "reaction energy before anything leaves", "definition": "The energy of the path's end less that of the reactants apart.", "eV": {"r²SCAN+rVV10": 0.11, "HSE06-D3(BJ)": 0.22, "rev-vdW-DF2": 0.26, "RPBE": 0.4, "ωB97M-V on a cluster": 0.16}, "agreement": "The slab's 3 methods with dispersion agree on the sign, and span 0.15 eV, or 136% of r²SCAN+rVV10's value. RPBE, without dispersion, has the same sign as r²SCAN+rVV10.", "zero_point_term_to_add_eV": {"r²SCAN+rVV10": 0.06}}, {"quantity": "desorption energy of what leaves", "definition": "The energy of the products apart less that of the path's end. It includes the surface's relaxation afterwards, and no barrier to it was searched for.", "eV": {"r²SCAN+rVV10": 0.25, "HSE06-D3(BJ)": 0.26, "rev-vdW-DF2": 0.2, "RPBE": -0.21, "ωB97M-V on a cluster": 0.25}, "agreement": "The slab's 3 methods with dispersion agree on the sign, and span 0.06 eV, or 24% of r²SCAN+rVV10's value. RPBE, without dispersion, has the opposite sign to r²SCAN+rVV10.", "zero_point_term_to_add_eV": {"r²SCAN+rVV10": -0.01}}], "rate_constants": {"about": "log₁₀ of rates in s⁻¹ over one saddle at one site, by harmonic transition-state theory. Each takes its method's energies, and r²SCAN+rVV10's quantum vibrations of the atoms that the zero-point terms cover, with those under 50 cm⁻¹ raised to that. The spread is that of the methods with dispersion. It isn't the whole error, since tunnelling, other paths, anharmonic motion and the other atoms' entropy are left out. None is given where a barrier is too low for the theory, or from a molecule that the method binds by under 3kT. They haven't been checked against measurements, and aren't rates of growth or etching.", "tables": [{"of": "From the gas over the saddle. It's for a free site and an ideal gas at 1 Torr, and holds while adsorbed molecules mostly desorb again. None is given where they would mostly fill the site.", "rates": [{"celsius": 25, "log10_per_second": {"r²SCAN+rVV10": -22.9, "HSE06-D3(BJ)": -26.2, "rev-vdW-DF2": -23.0, "RPBE": -32.2, "ωB97M-V on a cluster": -30.1}, "spread_in_decades": 7.2}, {"celsius": 250, "log10_per_second": {"r²SCAN+rVV10": -12.0, "HSE06-D3(BJ)": -13.9, "rev-vdW-DF2": -12.0, "RPBE": -17.3, "ωB97M-V on a cluster": -16.1}, "spread_in_decades": 4.1}, {"celsius": 600, "log10_per_second": {"r²SCAN+rVV10": -6.1, "HSE06-D3(BJ)": -7.2, "rev-vdW-DF2": -6.1, "RPBE": -9.3, "ωB97M-V on a cluster": -8.5}, "spread_in_decades": 2.4}]}, {"of": "From the path's start over the saddle. The molecule can desorb instead, so this doesn't rank gases by how readily they react.", "rates": [{"celsius": 25, "log10_per_second": {"r²SCAN+rVV10": -17.8, "HSE06-D3(BJ)": -21.4, "rev-vdW-DF2": -17.8, "RPBE": null, "ωB97M-V on a cluster": -25.0}, "spread_in_decades": 7.2}, {"celsius": 250, "log10_per_second": {"r²SCAN+rVV10": -5.3, "HSE06-D3(BJ)": -7.3, "rev-vdW-DF2": -5.2, "RPBE": null, "ωB97M-V on a cluster": -9.3}, "spread_in_decades": 4.1}, {"celsius": 600, "log10_per_second": {"r²SCAN+rVV10": 1.4, "HSE06-D3(BJ)": 0.2, "rev-vdW-DF2": 1.4, "RPBE": null, "ωB97M-V on a cluster": -1.0}, "spread_in_decades": 2.4}]}, {"of": "Backwards from the path's end over the saddle. The molecule can desorb instead, so this doesn't rank gases by how readily they react.", "rates": [{"celsius": 25, "log10_per_second": {"r²SCAN+rVV10": -10.2, "HSE06-D3(BJ)": -11.8, "rev-vdW-DF2": -7.8, "RPBE": null, "ωB97M-V on a cluster": -16.7}, "spread_in_decades": 8.9}, {"celsius": 250, "log10_per_second": {"r²SCAN+rVV10": -0.4, "HSE06-D3(BJ)": -1.3, "rev-vdW-DF2": 1.0, "RPBE": null, "ωB97M-V on a cluster": -4.1}, "spread_in_decades": 5.1}, {"celsius": 600, "log10_per_second": {"r²SCAN+rVV10": 4.9, "HSE06-D3(BJ)": 4.4, "rev-vdW-DF2": null, "RPBE": null, "ωB97M-V on a cluster": 2.7}}]}]}, "notes": ["A separate search over sites and conformers found no product of this equation alone that lies more than 0.05 eV below this path's."], "states": {"about": "All of these are r²SCAN+rVV10's, unless a key names another method. An atom's number is its place in the cell, and a bonded neighbour is any atom within about 1.3 times the sum of the covalent radii, which at a saddle can be a mere contact. Energies count from the surface before the step, with any arriving gas far away. An imaginary wavenumber is from DFT's curvature along a direction that the optimiser's model gave, so its size is roughly a lower limit. Stiff vibrations are the harmonic ones above 1300 cm⁻¹, of the atoms around the reacting bonds alone. A slab's gap and edges are those of the whole thin slab at its k-points, surface states and underside included, so they aren't the material's own. Those points omit Γ, so they can overstate even the slab's gap, and serve only to compare states. Where a molecule has no bound empty level, its LUMO is a state of its box. The dipole is the whole cell's, and is positive where its positive end is on top. Bader's charges are left out where their basins were doubtful, and on a slab with covalent bonds between like atoms, where their signs can mislead. Hirshfeld's are on another scale, and are usually several times smaller. ", "in_order": [{"state": "the surface before the step", "is": "a minimum", "lengths_Å": {"Ge72–Ge46": 2.41}, "bonded_neighbours_Å": {"Ge46": "Ge72 2.41, Ge40 2.44, Ge39 2.44, Ge37 2.44", "Ge72": "F75 1.73, F73 1.73, F74 1.73, Ge46 2.41"}, "hirshfeld_charges_e": {"Ge46": 0.01, "Ge72": 0.5}, "gap_eV": {"r²SCAN+rVV10": 1.48, "HSE06-D3(BJ)": 1.82}, "band_edges_from_the_vacuum_eV": {"r²SCAN+rVV10": {"highest_filled": -5.56, "lowest_empty": -4.08}, "HSE06-D3(BJ)": {"highest_filled": -5.74, "lowest_empty": -3.93}}, "dipole_e_Å": -0.6}, {"state": "the arriving gas", "is": "a molecule of HCl", "lengths_Å": {"Cl76–H77": 1.28}, "stiff_vibrations_per_cm": [2979], "bonded_neighbours_Å": {"Cl76": "H77 1.28", "H77": "Cl76 1.28"}, "hirshfeld_charges_e": {"Cl76": -0.11, "H77": 0.11}, "homo_lumo_gap_eV": {"r²SCAN+rVV10": 7.79, "HSE06-D3(BJ)": 8.3}}, {"state": "the path's start", "is": "a minimum", "energy_eV": -0.28, "lengths_Å": {"Ge72–Cl76": 4.52, "Ge46–H77": 4.76, "Cl76–H77": 1.29, "Ge72–Ge46": 2.42}, "stiff_vibrations_per_cm": [2798], "bonded_neighbours_Å": {"Ge46": "Ge72 2.42, Ge40 2.44, Ge39 2.44, Ge37 2.45", "Ge72": "F74 1.73, F75 1.73, F73 1.75, Ge46 2.42", "Cl76": "H77 1.29", "H77": "Cl76 1.29"}, "hirshfeld_charges_e": {"Ge46": 0.01, "Ge72": 0.5, "Cl76": -0.1, "H77": 0.08}, "gap_eV": {"r²SCAN+rVV10": 1.48, "HSE06-D3(BJ)": 1.81}, "dipole_e_Å": -0.67}, {"state": "the saddle", "is": "a saddle", "energy_eV": 1.54, "lengths_Å": {"Ge72–Cl76": 2.48, "Ge46–H77": 1.87, "Cl76–H77": 1.77, "Ge72–Ge46": 2.74}, "angles_deg": {"H77–Cl76–Ge72": 45, "Ge46–Ge72–Cl76": 88, "Cl76–H77–Ge46": 172, "Ge72–Ge46–H77": 39}, "imaginary_wavenumber_per_cm": 856, "bonded_neighbours_Å": {"Ge46": "H77 1.87, Ge40 2.45, Ge37 2.45, Ge39 2.46, Ge72 2.74", "Ge72": "F75 1.72, F73 1.72, F74 1.77, H77 1.75, Cl76 2.48, Ge46 2.74", "Cl76": "Ge72 2.48", "H77": "Ge72 1.75, Ge46 1.87"}, "hirshfeld_charges_e": {"Ge46": 0.04, "Ge72": 0.54, "Cl76": -0.13, "H77": -0.01}, "gap_eV": {"r²SCAN+rVV10": 1.42, "HSE06-D3(BJ)": 1.81}, "dipole_e_Å": -0.67}, {"state": "the path's end", "is": "a minimum", "energy_eV": 0.11, "lengths_Å": {"Ge72–Cl76": 2.08, "Ge46–H77": 1.55, "Cl76–H77": 3.12, "Ge72–Ge46": 4.13}, "stiff_vibrations_per_cm": [2026], "bonded_neighbours_Å": {"Ge46": "H77 1.55, Ge39 2.43, Ge40 2.44, Ge37 2.44", "Ge72": "F75 1.70, F73 1.70, F74 1.70, Cl76 2.08", "Cl76": "Ge72 2.08", "H77": "Ge46 1.55"}, "hirshfeld_charges_e": {"Ge46": 0.05, "Ge72": 0.66, "Cl76": -0.04, "H77": -0.08}, "gap_eV": {"r²SCAN+rVV10": 1.48, "HSE06-D3(BJ)": 1.82}, "dipole_e_Å": 0.05}, {"state": "the surface after the step", "is": "a minimum", "lengths_Å": {"Ge46–H77": 1.54}, "stiff_vibrations_per_cm": [2036], "bonded_neighbours_Å": {"Ge46": "H77 1.54, Ge39 2.44, Ge40 2.44, Ge37 2.44", "H77": "Ge46 1.54"}, "hirshfeld_charges_e": {"Ge46": 0.05, "H77": -0.06}, "gap_eV": {"r²SCAN+rVV10": 1.49, "HSE06-D3(BJ)": 1.82}, "band_edges_from_the_vacuum_eV": {"r²SCAN+rVV10": {"highest_filled": -4.69, "lowest_empty": -3.2}, "HSE06-D3(BJ)": {"highest_filled": -4.87, "lowest_empty": -3.05}}, "dipole_e_Å": 0.0}, {"state": "the leaving gas", "is": "a molecule of GeClF₃", "lengths_Å": {"Ge72–Cl76": 2.08}, "bonded_neighbours_Å": {"Ge72": "F74 1.70, F75 1.70, F73 1.70, Cl76 2.08", "Cl76": "Ge72 2.08"}, "hirshfeld_charges_e": {"Ge72": 0.68, "Cl76": -0.05}, "homo_lumo_gap_eV": {"r²SCAN+rVV10": 6.64, "HSE06-D3(BJ)": 7.76}}]}, "structures": {"about": "Positions in Å of the reacting groups and the atoms that hold them, with the vacuum along +z. The minima and saddles are r²SCAN+rVV10's. The slab is periodic in its plane, so two bonded atoms may be printed a cell apart.", "the path's start": "Ge37 1.96 8.10 14.04; Ge39 4.01 4.57 14.06; Ge40 6.04 8.11 14.04; Ge46 4.01 6.93 14.69; Ge72 4.01 6.93 17.11; F73 4.92 5.62 17.83; F74 4.68 8.32 17.89; F75 2.46 6.74 17.86; Cl76 4.08 2.61 18.42; H77 4.42 3.85 18.29", "the saddle": "Ge37 1.96 8.11 14.08; Ge39 4.01 4.56 14.06; Ge40 6.06 8.11 14.07; Ge46 4.01 6.93 14.70; Ge72 4.02 7.51 17.38; F73 5.48 7.67 18.27; F74 4.02 9.15 16.74; F75 2.57 7.66 18.28; Cl76 4.03 5.07 17.82; H77 4.01 6.08 16.36", "the path's end": "Ge37 2.00 8.09 14.06; Ge39 4.00 4.61 14.04; Ge40 6.01 8.08 14.10; Ge46 3.99 6.91 14.82; Ge72 4.72 8.38 18.62; F73 6.12 7.77 17.85; F74 3.84 9.31 17.50; F75 5.26 9.46 19.82; Cl76 3.56 6.87 19.46; H77 3.97 6.83 16.37"}, "notes_on_the_results": {"doubts": ["Another proposed path, which might be lower, came to nothing in DFT. The path has a hump, at which no saddle was found."]}, "run_times": ["relaxations with the learned potential PET-MAD and D3(BJ) (75 atoms): 36 s on 8 vCPUs (AMD EPYC).", "search for the step's paths with the learned potential PET-MAD and D3(BJ) (77 atoms): 1,187 s on 16 vCPUs (AMD EPYC).", "starts for a second search with the learned potential PET-MAD and D3(BJ) (77 atoms): 198 s on 8 vCPUs (AMD EPYC).", "searches for saddles and their ends with a learned potential, and not DFT (77 atoms): 71 s on one shared H100.", "single points on a second search's paths with the learned potential PET-MAD and D3(BJ) (77 atoms): 104 s on 4 vCPUs (AMD EPYC).", "search for the lowest product with the learned potential PET-MAD and D3(BJ) (77 atoms): 91 s on 16 vCPUs (AMD EPYC).", "first guesses at the step's saddles with the learned potential PET-MAD and D3(BJ) (77 atoms): 163 s on 16 vCPUs (Intel Xeon).", "relaxations with a learned potential, and not DFT (72 atoms): 13 s on one shared H100.", "checks of the proposed structures with the learned potential PET-MAD and D3(BJ) (77 atoms): 24 s on 8 vCPUs (Intel Xeon).", "single points of a molecule or a capped cluster in HSE06-D3(BJ), ωB97M-V, r²SCAN+rVV10, in a triple-zeta basis, in PySCF, 4 runs (17 to 19 atoms): 138 to 193 s each on 16 vCPUs (AMD EPYC, Intel Xeon).", "single points of a molecule or a capped cluster in HSE06-D3(BJ), ωB97M-V, r²SCAN+rVV10, in a triple-zeta basis, in PySCF, 3 runs (2 to 14 atoms): 6 to 70 s each on 8 vCPUs (AMD EPYC)."]}